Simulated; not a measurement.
{"formula": "LiCrSnF6", "space_group": "P312", "property": "refractive index and optical absorption", "method": {"name": "r²SCAN+U by independent particles, moved to HSE06's gap, without excitons, local fields, phonons or spin–orbit coupling", "program": "dft", "known_error": "We have no test on magnets, and in our tests on 54 other crystals with direct gaps over 1.2 eV, it missed the refractive index measured below the gap by 3% on average."}, "notes": ["In a magnet one shift for all transitions is crude, and those within an ion's own shell, which colour many such crystals, are missing.", "The onsets share the error of HSE06's gap. In our tests on 44 magnetic insulators of 3d metals, HSE06 missed the measured gap, mostly an edge of absorption, by 0.7 eV on average, and was usually too wide.", "Coordinates of k are in the reciprocal axes of the conventional cell.", "The remaining notes are on the crystal's structure and ground state.", "In our tests on five chlorides and bromides, the gap in r²SCAN with a U was up to 1.5 eV too narrow. We have tested no fluoride, whose gap may be several eV too narrow.", "r²SCAN+U can choose the wrong magnetic order, or give one to a crystal that really has none."], "caution": "The crystal's structure or ground state is in some doubt; see the notes after the results.", "structure": {"cell": {"a": 5.161, "c": 5.166}, "sites": [["Li", "1a", 0, 0, 0], ["Cr", "1c", "1/3", "2/3", 0], ["Sn", "1f", "2/3", "1/3", 0.5], ["F", "6l", 0.0384, 0.3487, 0.7915]], "relaxed_in": "r²SCAN+U (U = 1 eV on Cr)", "starting_structure": "a calculated one from the Alexandria database"}, "values": {"refractive_index_at_long_wavelengths": 1.67, "electronic_permittivity": 2.79, "refractive_index_at_589_nm": 1.7, "refractive_index_at_589_nm_by_polarisation": {"across c": 1.7, "along c": 1.71}, "birefringence_at_long_wavelengths": 0.012, "birefringence_at_589_nm": 0.013, "abbe_number": 30, "onset_of_direct_absorption_at_1_per_μm_eV": 4.68, "onset_above_band_gap_eV": 0.42, "onset_of_direct_absorption_at_10_per_μm_eV": 4.71, "direct_absorption_at_589_nm_per_μm": 0, "efficiency_of_an_ideal_solar_cell_0.5_μm_thick_by_direct_absorption_percent": 0.0}, "ground_state": {"method": "r²SCAN+U", "program": "dft", "energy_above_hull_meV_per_atom": 24, "magnetic_order": "ferromagnetic", "kind_of_order_is_decided_in_this_method": false}, "notes_on_the_results": {"notes": ["Every transition is moved up by 1.25 eV, which makes the least direct gap 4.68 eV, as in HSE06. The band gap in HSE06 is 4.26 eV, and without phonons nothing is absorbed between the two.", "The transition across r²SCAN+U's least direct gap, at a point near k = (0.5, 0, 0.12), is weak: its Kane energy 2|p|²/m is 0.30 eV, as a mean over polarisations (0.14 across c and 0.62 along c). The first transition at that point whose mean Kane energy is 1 eV or more lies 1.22 eV higher. But absorption is strong just above that gap, so the transition across the least direct gap doesn't describe the edge.", "Up to 12 eV, the mean ε₂, smoothed by 0.1 eV, has 5 peaks, of which the lowest in energy and the most prominent are 1.2 at 4.9 eV, 2.7 at 6.2 eV, 2.9 at 7.9 eV and 3.3 at 9.3 eV.", "The remaining notes are on the crystal's structure and ground state.", "The magnetic order is undecided, since the lowest states are too close to rank with confidence.", "The gap depends on the order: in r²SCAN+U and on the same k-points, another state, with opposed spins and no net moment, has a gap that is 0.34 eV wider."]}, "run_times": {"this_property": ["HSE06 single point with band energies (9 atoms, 4×4×4 k-mesh, bands at 3 k-points, spin-polarised): 41 s on 16 vCPUs (Intel Xeon).", "r²SCAN+U single point with independent-particle optics (9 atoms, 8×8×8 k-mesh, 70 bands, k·p interpolation between the k-points, spin-polarised): 1.7 min on 4 vCPUs (Intel Xeon).", "r²SCAN+U single point with independent-particle optics (9 atoms, 8×8×8 k-mesh, 1 k-point for the optics, 20 empty bands, spin-polarised): 1.7 min on 4 vCPUs (Intel Xeon).", "Together these used 24 vCPU-minutes."]}}